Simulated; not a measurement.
{"formula": "HgCd3S4", "space_group": "P-43m", "property": "point defect", "of": {"defect": "S on Cd's site"}, "method": {"name": "HSE06 supercell at one k-point, with the atoms held where r²SCAN+rVV10 left them after a search in PBEsol, and corrected for its size", "program": "VASP 6.6.1, with our DFT code for the band gap and the permittivities, and pydefect 0.10.1 for the correction", "known_error": "This sort of defect wasn't checked systematically, but donors' levels deeper than 0.1 eV were 0.3 eV from measured ones on average, and anion vacancies' 0.5 eV."}, "notes": ["Charges from +4 to −2 were calculated, in a supercell of 48 atoms whose images lie 10.2 Å apart. There, at one mean-value k-point, away from Γ, VASP relaxed 25 defect structures with PBEsol, and then, with r²SCAN+rVV10, the best at each charge that the defect held. A relaxation stops, often at its first step in the second functional, once it is predicted to gain under 4 meV more in the first or 8 meV in the second, and that gain is counted. One that runs out of steps may have up to 50 meV left. The size correction (after Kumagai and Oba) uses a static permittivity of 11.4.", "VASP then ran HSE06 on six of the defect's structures and on the perfect cell, with the atoms held. Those are the states that were stable in r²SCAN or might become so, and the hybrid hasn't tested any other charge. The valence-band top is the perfect cell's highest level, moved by r²SCAN's step from its k-point to the true top, and the gap of 1.7 eV is HSE06's by our DFT code. These values leave out spin–orbit coupling, which hardly changes the ground state's gap.", "Only the nearest neighbours are listed, so longer bonds may be left out.", "The remaining notes are on the crystal's structure and ground state.", "Without spin–orbit coupling, a narrow gap in r²SCAN+rVV10 of a compound of Sb, Te, Hg or Tl can be too wide as well as too narrow."], "caution": "Some of these results are doubtful; see the notes after them.", "structure": {"cell": {"a": 5.861}, "sites": [["Hg", "1a", 0, 0, 0], ["Cd", "3c", 0, 0.5, 0.5], ["S", "4e", 0.2518, 0.2518, 0.2518]], "relaxed_in": "r²SCAN+rVV10", "starting_structure": "a calculated one from the Alexandria database"}, "values": {"host_band_gap_eV": 1.66, "stable_charges": [3, 2, 1, 0], "transition_levels": [{"charges": "+3/+2", "above_valence_band_eV": 0.09, "below_conduction_band_eV": 1.58}, {"charges": "+2/+1", "above_valence_band_eV": 0.1, "below_conduction_band_eV": 1.57}, {"charges": "+1/0", "above_valence_band_eV": 0.8, "below_conduction_band_eV": 0.87}]}, "ground_state": {"method": "r²SCAN+rVV10", "program": "our DFT code", "energy_above_hull_meV_per_atom": 15, "magnetic_order": "none"}, "notes_on_the_results": {"notes": ["As the Fermi level rises through the gap, the defect's charge goes from +3 to +2, then +1, then 0. (+3/+2) lies 0.09 eV above the valence-band top and 1.58 eV below the conduction-band bottom. (+2/+1) lies 0.10 eV above the valence-band top and 1.57 eV below the conduction-band bottom. (+1/0) lies 0.80 eV above the valence-band top and 0.87 eV below the conduction-band bottom. No negative state was found to be stable in the gap (though the crossing (0/−2) lies only 0.02 eV inside the conduction band).", "Counting from the valence-band top, the study from r²SCAN+rVV10's energies, in the same gap, has (+2/+1) at 0.19 eV; (+1/0) at 0.78 eV; (0/−2) at 1.50 eV.", "At a charge of +3, with one unpaired electron and 60% of the atoms' spin on one S, it has 3 S at 2.05 to 2.10 Å, where Cd had 4 S at 2.53 Å (of which 1 S is now 2.88 Å away). At a charge of +2, it has 2 S at 2.05 Å, where Cd had 4 S at 2.53 Å (of which 2 S are now 2.73 to 2.79 Å away), and lies 0.3 Å off the site. At a charge of +1, with one unpaired electron and 42% of the atoms' spin on one S, it has 2 S at 2.06 Å, where Cd had 4 S at 2.53 Å (of which 2 S are now 2.94 Å away), and lies 0.6 Å off the site. At a charge of 0, it has 2 S at 2.10 to 2.16 Å, where Cd had 4 S at 2.53 Å (of which 2 S are now 2.87 to 3.27 Å away), and lies 0.9 Å off the site.", "That near the valence-band top, and at so high a charge, (+3/+2) and (+2/+1) may not lie in the gap at all, given the error of the correction for the cell's size.", "The charge +2 is stable by only 0.01 eV, which is within this method's error, so it may not be stable at all."]}, "run_times": {"this_property": ["Our DFT code, r²SCAN single point, 2 runs (8 atoms): 5 s (54 k-points) and 10 s (256 k-points) on 4 vCPUs (AMD EPYC).", "Our DFT code, r²SCAN single point with band energies, 3 runs (8 atoms): from 6 s (5×5×5 k-mesh, bands at 4 k-points) to 8 s (54 k-points, bands at 19 k-points) on 4 vCPUs (AMD EPYC), summing to 21 s.", "Our DFT code, HSE06 single point (8 atoms, 5×5×5 k-mesh): 24 s on 16 vCPUs (AMD EPYC).", "Our DFT code, r²SCAN DFPT Γ-point phonons, permittivity and Born charges with their ground state (8 atoms, 108 k-points, 500-point k-mesh for the density and further k-points of its own for the field's response): 48 s on 16 vCPUs (AMD EPYC).", "pydefect, finite-size charge corrections, 31 runs: 2 to 3 s each on 4 vCPUs, summing to 65 s.", "Its runs, timed or not, include those on the perfect crystal, and the semilocal search for the defect's structures."]}}